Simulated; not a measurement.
{"formula": "La(CN2)F", "space_group": "Cmcm", "property": "refractive index and optical absorption", "method": {"name": "r²SCAN by independent particles, moved to HSE06's gap, without excitons, local fields, phonons or spin–orbit coupling", "program": "dft", "known_error": "In our tests on 54 crystals with direct gaps over 1.2 eV, it missed the refractive index measured below the gap by 3% on average, while Abbe numbers were about a quarter too high, and absorption near the edge was often only half the measured."}, "notes": ["Local fields, which are strong in a molecule or a molecular ion, would lower the index most along its bonds, and can halve the birefringence. r²SCAN misplaces the f levels of La, so the transitions from or to them are unreliable.", "The onsets share the error of HSE06's gap. In our tests on 150 semiconductors to which it gave 1 to 4 eV, HSE06 missed the measured gap by 0.3 eV on average, and was up to about 1 eV too narrow in ionic ones.", "Coordinates of k are in the reciprocal axes of the conventional cell.", "The remaining notes are on the crystal's structure and ground state.", "The gap in r²SCAN is typically 20 to 30% too narrow, by our tests."], "values": {"refractive_index_at_long_wavelengths": 2.01, "electronic_permittivity": 4.02, "refractive_index_at_589_nm": 2.05, "refractive_index_at_589_nm_by_polarisation": {"along a": 1.85, "along b": 2.32, "along c": 1.95}, "birefringence_at_long_wavelengths": 0.423, "birefringence_at_589_nm": 0.47, "abbe_number": 29, "onset_of_direct_absorption_at_1_per_μm_eV": 4.72, "onset_above_band_gap_eV": 0.77, "onset_of_direct_absorption_at_10_per_μm_eV": 5.06, "direct_absorption_at_589_nm_per_μm": 0, "efficiency_of_an_ideal_solar_cell_0.5_μm_thick_by_direct_absorption_percent": 0.0}, "structure": {"cell": {"a": 3.876, "b": 8.735, "c": 7.841}, "sites": [["La", "4c", 0, 0.2774, 0.25], ["C", "4a", 0, 0, 0], ["N", "8f", 0, 0.1316, 0.5525], ["F", "4c", 0, 0.5822, 0.25]], "relaxed_in": "r²SCAN", "starting_structure": "a calculated one from the Materials Project"}, "ground_state": {"method": "r²SCAN", "program": "dft", "energy_above_hull_meV_per_atom": 0, "magnetic_order": "none"}, "notes_on_the_results": {"notes": ["Every transition is moved up by 0.83 eV, which makes the least direct gap 3.95 eV, as in HSE06. That is also its band gap.", "The transition across r²SCAN's least direct gap, at the zone-boundary point k = (0, 1, 0), is weak: its Kane energy 2|p|²/m is 0.18 eV, as a mean over polarisations (0.00 along a, 0.00 along b and 0.53 along c). The first transition at that point whose mean Kane energy is 1 eV or more lies 1.28 eV higher.", "Direct absorption that is under 1 per μm, but can still matter in a thick piece, begins at the least direct gap of 3.95 eV.", "Some polarisation reaches 1 per μm at 4.15 eV, and at 4.96 eV all of them do, a spread of 0.81 eV. By axis, it is first reached at 4.96 eV along a, 4.78 eV along b and 4.15 eV along c.", "Up to 11 eV, the mean ε₂, smoothed, has peaks of 4.1 at 5.7 eV, 4.9 at 8.2 eV and 4.0 at 9.9 eV."]}, "run_times": {"this_property": ["HSE06 single point with band energies (10 atoms, 75 k-points, bands at 1 k-point): 27 s on 16 vCPUs (Intel Xeon).", "r²SCAN single point with independent-particle optics, 2 runs (10 atoms, 144 k-points): 10 s (1 k-point for the optics, 41 empty bands) and 3.2 min (54 empty bands) on 4 vCPUs.", "Together these used 21 vCPU-minutes."]}}